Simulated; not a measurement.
{"formula": "BiSF", "space_group": "P6_3mc", "property": "refractive index and optical absorption", "method": {"name": "r²SCAN by independent particles, moved to HSE06's gap, without excitons, local fields, phonons or spin–orbit coupling", "program": "dft", "known_error": "In our tests on 54 crystals with direct gaps over 1.2 eV, it missed the refractive index measured below the gap by 3% on average, while Abbe numbers were about a quarter too high, and absorption near the edge was often only half the measured."}, "notes": ["If p, d or f levels of Bi form a band edge, spin–orbit coupling mixes them, which can brighten a weak or forbidden transition, though not one that parity forbids, and can shrink the spread between polarisations.", "The onsets share the error of HSE06's gap. In our tests on 56 compounds of Tl, Pb or Bi, HSE06 without spin–orbit coupling missed the measured gap by 0.5 eV on average, and was usually too wide.", "Coordinates of k are in the reciprocal axes of the conventional cell.", "The remaining notes are on the crystal's structure and ground state.", "Without spin–orbit coupling, the gap in r²SCAN of a compound of Pb, Bi or Po can be far wider than the real one, as it is in PbTe and Bi₂Te₃.", "With spin–orbit coupling a gap in r²SCAN is usually too narrow, so it needn't be nearer the real one than the gap without."], "caution": "Some of these results are doubtful; see the notes after them.", "structure": {"cell": {"a": 4.043, "c": 9.226}, "sites": [["Bi", "2b", "1/3", "2/3", 0], ["S", "2b", "1/3", "2/3", 0.3425], ["F", "2a", 0, 0, 0.0847]], "relaxed_in": "r²SCAN", "starting_structure": "a calculated one from the Open Quantum Materials Database"}, "values": {"refractive_index_at_long_wavelengths": 2.59, "electronic_permittivity": 6.73, "refractive_index_at_589_nm": 2.82, "refractive_index_at_589_nm_by_polarisation": {"across c": 2.75, "along c": 2.94}, "birefringence_at_long_wavelengths": 0.089, "birefringence_at_589_nm": 0.189, "abbe_number": null, "onset_of_direct_absorption_at_1_per_μm_eV": 2.69, "onset_above_band_gap_eV": 0.34, "onset_of_direct_absorption_at_10_per_μm_eV": 3.09, "direct_absorption_at_589_nm_per_μm": 0, "efficiency_of_an_ideal_solar_cell_0.5_μm_thick_by_direct_absorption_percent": 7.3}, "ground_state": {"method": "r²SCAN", "program": "dft", "energy_above_hull_meV_per_atom": 61, "magnetic_order": "none"}, "notes_on_the_results": {"notes": ["Every transition is moved up by 0.41 eV, which makes the least direct gap 2.67 eV, as in HSE06. The band gap in HSE06 is 2.35 eV, and without phonons nothing is absorbed between the two.", "The transition across r²SCAN's least direct gap, at a point near k = (0.23, 0, 0), is weak: its Kane energy 2|p|²/m is 0.32 eV, as a mean over polarisations (0.03 across c and 0.90 along c). The first transition at that point whose mean Kane energy is 1 eV or more lies 1.58 eV higher.", "Some polarisation reaches 1 per μm at 2.67 eV, and at 3.05 eV all of them do, a spread of 0.38 eV. By axis, it is first reached at 3.05 eV across c and 2.67 eV along c.", "Up to 10 eV, the mean ε₂, smoothed by 0.1 eV, has peaks of 13 at 4.6 eV, 13 at 5.9 eV, 4.2 at 7.9 eV and 2.9 at 9.0 eV.", "The mean index rises by 0.2285 from 656 to 486 nm, for an Abbe number of 8.0, which doesn't count, since the crystal absorbs at or near those wavelengths.", "Sunlight (AM1.5G) offers 8.2 mA/cm² above the band gap of 2.35 eV, of which a film 500 nm thick on a mirror, with no reflection at its front, absorbs 3.9 by direct transitions. With only the radiative loss of a perfect absorber with that gap, a film's efficiency would be 7.3%. With so indirect a gap a real film also absorbs with a phonon's help, as silicon does, and could be far more efficient.", "Spin–orbit coupling, which is left out, narrows the least direct gap by 0.73 eV, and may move the onsets by as much. The absorption at 589 nm could then be much stronger. A solar cell's efficiency could be far from this one."]}, "run_times": {"this_property": ["HSE06 single point with band energies, 2 runs (6 atoms, 108 k-points): 11 s (bands at 1 k-point) and 14 s (bands at 4 k-points) on 16 vCPUs (AMD EPYC).", "r²SCAN single point with independent-particle optics (6 atoms, 147 k-points, 54 bands, k·p interpolation between the k-points): 24 s on 4 vCPUs (AMD EPYC).", "r²SCAN single point with independent-particle optics (6 atoms, 147 k-points, 1 k-point for the optics, 11 empty bands): 8 s on 4 vCPUs (AMD EPYC).", "Together these used 8.8 vCPU-minutes."]}}